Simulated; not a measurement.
{"formula": "CaIr3Sn2", "space_group": "P6/mmm", "property": "electric field gradients and quadrupole couplings", "method": {"name": "r²SCAN", "program": "dft", "known_error": "These runs use's own PAW data, which differ from the ground state's."}, "notes": ["The gradients are for atoms at rest. Vzz is the tensor's principal value of largest size. A coupling is the size of eQVzz/h, for the isotope's tabulated quadrupole moment Q (Stone, IAEA, INDC(NDS)-0833, 2021).", "Spin–orbit coupling is left out, which can move the gradients at and beside Ir and Sn. In our tests it moved some heavy elements' by next to nothing, and Bi's in Bi₂Se₃ by over half."], "caution": "Some of these results are doubtful; see the notes after them.", "structure": {"cell": {"a": 5.769, "c": 4.117}, "sites": [["Ca", "1a", 0, 0, 0], ["Ir", "3g", 0.5, 0, 0.5], ["Sn", "2c", "1/3", "2/3", 0]], "relaxed_in": "r²SCAN", "starting_structure": "a calculated one from the Alexandria database"}, "values": {"sites": {"Ca": {"Vzz_1e21_V_per_m2": 0.19, "asymmetry": 0.0, "isotope": "43Ca", "quadrupole_coupling_size_MHz": 0.191, "highest_NQR_line_MHz": 0.041}, "Ir": {"Vzz_1e21_V_per_m2": 9.32, "asymmetry": 0.18, "Vzz_axis": "along c", "isotope": "191Ir", "quadrupole_coupling_size_MHz": 184, "highest_NQR_line_MHz": 92.4}, "Sn": {"Vzz_1e21_V_per_m2": -16.4, "asymmetry": 0.0}}}, "ground_state": {"method": "r²SCAN", "program": "dft", "energy_above_hull_meV_per_atom": 141, "magnetic_order": "none"}, "notes_on_the_results": {"notes": ["At Ir, a coarser mesh of k-points changes the gradient by 8%.", "By Löwdin's projections in the DFT code, Ir's d orbitals hold 8.23 electrons, and dxy + dx²−y² − (dxz + dyz)/2 − dz² is −0.05, with z along the axis of Vzz. These counts move charge from anions to cations, so they compare only between sites with like neighbours, and to about 0.03 electron. A positive imbalance makes Vzz more positive, but uneven p orbitals, which aren't counted, often outweigh it.", "The gradient at Ir is less sure than the known error says.", "At Ca and Sn, a coarser mesh of k-points may change the gradient by up to a quarter, or by 0.04 × 10²¹ V/m² where it is small."]}, "run_times": {"this_property": ["r²SCAN single point with electric field gradients (6 atoms, 3,920 k-points): 63 s on 4 vCPUs (Intel Xeon).", "r²SCAN single point with electric field gradients on a coarser k-mesh as a check (6 atoms, 1,936 k-points): 22 s on 4 vCPUs (Intel Xeon).", "r²SCAN single point (6 atoms, 972 k-points): 17 s on 4 vCPUs (Intel Xeon).", "Together these used 6.8 vCPU-minutes."]}}